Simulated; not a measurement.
{"formula": "Sr5Ta4O15", "space_group": "P-3m1", "property": "orbital make-up of the electronic states", "method": {"name": "r²SCAN, with Löwdin's projections of the states", "program": "our DFT code", "known_error": "In our tests on 61 crystals, our DFT code and VASP agreed within 0.05 eV on a centre and 1 point on a share nine times in ten, but another choice of orbitals often changes a share by 10 to 60% of itself, and typically moves a centre by 0.1 eV, or by 0.3 for an early metal's d and 0.7 for a metal's p."}, "notes": ["Our DFT code projects the states on free atoms' orbitals, made orthogonal by Löwdin's method, and our own script averages over energy, so counts and shares are approximate.", "A shell's centre is the mean energy of the middle 80% of its filled states, over all its element's atoms, and its marks are the means around their 10% and 90% points. Its count includes its share of the bonds, so a formally empty shell has one too.", "What a shell has below the lowest energy that is counted, as in the 2s bands of N, O and F, is left out, so its count can be short.", "Energies are from the valence-band top, and states are counted down to −12 eV. A shell may have gaps between its marks, so its centre is a mean and needn't be a level. Weight in a distant band can pull a mark far out, and the centre too.", "The shares of the highest filled and the lowest empty state are means over any states that are degenerate with them. Those within 0.3 eV can differ, since a flatter band nearby can outweigh that state.", "The rest of the states lies in shells that aren't named, such as most elements' outer s, or in no orbital, as between the atoms. Most metals' empty p shells aren't projected on, so their neighbours' counts and shares take in part of that weight.", "The empty d shell of Sr is projected on for the shares, and not for the counts.", "The d shell of Sr is wide enough to take in part of the neighbours' states, so its weight in the filled states can be too high.", "These states are calculated without spin–orbit coupling, which would split Ta 5d.", "The remaining notes are on the crystal's structure and ground state.", "In a wide-gap oxide of Ti, V, Nb, Ta, Mo or W, the gap in r²SCAN is typically 0 to 15% below the measured edge of absorption, by our tests.", "With spin–orbit coupling a gap in r²SCAN is usually too narrow, so it needn't be nearer the real one than the gap without."], "caution": "The crystal's structure or ground state is in some doubt; see the notes after the results.", "structure": {"cell": {"a": 5.661, "c": 11.538}, "sites": [["Sr", "1a", 0, 0, 0], ["Sr", "2d", "1/3", "2/3", 0.2219], ["Sr", "2d", "1/3", "2/3", 0.5598], ["Ta", "2c", 0, 0, 0.3179], ["Ta", "2d", "1/3", "2/3", 0.8952], ["O", "3e", 0.5, 0, 0], ["O", "6i", 0.1651, 0.8349, 0.8074], ["O", "6i", 0.1687, 0.8313, 0.3908]], "relaxed_in": "r²SCAN", "starting_structure": "a calculated one from the Materials Project"}, "values": {"filled_shells": {"Ta 5d": {"electrons_per_atom": 2.4, "centre_eV": -3.61, "lower_mark_eV": -5.0, "upper_mark_eV": -1.9}, "O 2p": {"electrons_per_atom": 5.0, "centre_eV": -2.18, "lower_mark_eV": -4.4, "upper_mark_eV": -0.6}}, "shares_within_0.3_eV_of_the_valence_band_top_percent": {"O 2p": 97, "Sr 4d": 2, "the rest": 1}, "shares_within_0.3_eV_of_the_conduction_band_bottom_percent": {"Ta 5d": 76, "O 2p": 16, "Sr 4d": 5, "the rest": 3}, "shares_of_the_highest_filled_state_percent": {"O 2p": 99, "the rest": 1}, "shares_of_the_lowest_empty_state_percent": {"Ta 5d": 78, "O 2p": 10, "Sr 4d": 5, "the rest": 7}}, "ground_state": {"method": "r²SCAN", "program": "our DFT code", "energy_above_hull_meV_per_atom": 14, "magnetic_order": "none"}, "notes_on_the_results": {"notes": ["The remaining notes are on the crystal's structure and ground state.", "The crystal lies 14 meV per atom above another structure of this formula, one from the Materials Project in space group P-3c1."]}, "run_times": {"this_property": ["Our DFT code, r²SCAN single point with density of states, 2 runs (24 atoms, 75 k-points, 720-point k-mesh for the density of states): 19 to 26 s each on 16 vCPUs (AMD EPYC).", "Of these, the runs added for the analysis of the shells (methods run: r²SCAN) used 5.1 vCPU-minutes.", "Of these, the runs added for the analysis of the band edges (methods run: r²SCAN) used 6.9 vCPU-minutes.", "A calculation may also rest on runs that weren't added for it."]}}